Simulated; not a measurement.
{"material": "amorphous B₀.₉P₀.₁O₁.₆ on Si", "family": "amorphous insulators on silicon, germanium and other cubic channels", "design": {"channel": "Si", "host": "B", "guest": "P", "share": 0.1, "nitrogen": 0}, "what": "one periodic stack of amorphous B₀.₉P₀.₁O₁.₆ and Si(001), with two interfaces", "formula": "B49O102P5Si88", "method": "A stack is periodic, with two abrupt interfaces on Si(001), and has no native oxide, interlayer, hydrogen or fixed charge. The insulator has just enough extra anions to take the electrons of the faces' cut bonds. The insulator was melted and quenched between the faces by the learned potential PET-MAD, with every mass set to 25 u, under restraints that keep the channel whole, its back bonds free of anions, the anions apart and the film unpolarised. Then r²SCAN relaxed it for up to about eight steps at one k-point, with the channel's inner planes held, and lined up the two sides by the potentials at their atoms. The insulator's edges are medians over 5 cells of the glass alone, which PET-MAD quenched and r²SCAN relaxed. They are from PBE0 with 1/ε∞ of exact exchange, in one snapshot of PET-MAD's zero-point and 300 K vibrations. The channel's edges are HSE06's at r²SCAN's lattice, with the valence edge raised as spin–orbit coupling raises r²SCAN's. The code is our DFT code, but for the channel's lattice and spin–orbit shift and the glass's ε∞, which are VASP's.", "check_against_measurements": {"summary": "This method failed its check, against internal photoemission from one group on 12 channels and photoemission from seven groups on silicon. Between channels, a change in the insulator's conduction edge over the channel's valence edge was 0.68 eV off (root mean square), where 0.5 was allowed and predicting no change gives 0.70. A change of insulator was 0.69 eV off for electrons, against 0.64, and 0.87 for holes, against 0.92. Without silica, both were about twice as far off as predicting no change. Against internal photoemission, the conduction edges of insulators other than silica lay 0.5 eV too low on silicon, on average, and 0.5 eV too high on germanium. Barriers for holes were 0.7 eV too high on average, and Al₂O₃'s and HfO₂'s on silicon 0.9 to 2.3 eV too high. Nine of the alloy channels weren't compared, SiGe among them. The channel's gap, which the barrier for electrons subtracts, is unchecked, as are the density, the permittivity and the bonds.", "properties": {}}, "caveats": ["The potential feels no long-range field, and it sets where the ions near the interface end up, and so the interface's dipole. Melting eight pairs again in r²SCAN moved their mean barriers by up to 0.7 eV, and the standard errors leave that out.", "A stack has a gap if r²SCAN gives it over 0.3 eV at its one k-point. The others are averaged in, and the mean is unsound if they are the majority.", "By our own rule, a cell is partly crystallised if its cations' strongest Bragg peak is over half a perfect crystal's. Glassy ones have 0.15 to 0.4 of it, and some lie between.", "The hybrid's gaps of these glasses can miss those of real films by about 2 eV either way. Silica's is 9.9 eV against a measured 8.9 (Afanas'ev and Stesmans, 2000)."], "this_stack": {"electron_barrier_ev": 4.535, "hole_barrier_ev": 4.861, "r2scan_gap_at_one_k_point_ev": 1.089}, "mean_of_all_stacks": {"electron_barrier_ev": 4.052, "hole_barrier_ev": 5.343, "percent_with_a_gap": 70.0}, "partly_crystallised": false, "strongest_bragg_peak_of_the_cations": 0.155, "mean_atom_of_the_channel_faces": {"bonds_to_insulator_anions": 2.062, "bonds_to_insulator_cations": 0.0, "bonds_along_the_face": 0.0, "share_with_under_four_bonds": 0.0}, "largest_force_left_ev_angstrom": 0.312, "quench_ps": 14.1, "structure_from_learned_potential": {"lattice_angstrom": [[10.88, 0.0, 0.0], [0.0, 10.88, 0.0], [0.0, 0.0, 31.949]], "sites_fractional": [["Si", 0.9904, 0.0283, 0.4296], ["Si", 0.3119, 0.2818, 0.4291], ["Si", 0.9894, 0.5329, 0.4398], ["Si", 0.2217, 0.7112, 0.4241], ["Si", 0.5268, 0.0085, 0.4277], ["Si", 0.7156, 0.2288, 0.4237], ["Si", 0.4977, 0.5005, 0.4141], ["Si", 0.7077, 0.6952, 0.4283], ["Si", 0.1398, 0.3513, 0.3862], ["Si", 0.3827, 0.1192, 0.3865], ["Si", 0.118, 0.8798, 0.3904], ["Si", 0.3653, 0.6264, 0.378], ["Si", 0.6229, 0.3684, 0.3779], ["Si", 0.8622, 0.124, 0.3822], ["Si", 0.6275, 0.8626, 0.3867], ["Si", 0.8687, 0.6138, 0.3854], ["Si", 0.9981, 0.2459, 0.342], ["Si", 0.247, 0.9979, 0.3442], ["Si", 0.9957, 0.7517, 0.3441], ["Si", 0.2414, 0.4947, 0.3401], ["Si", 0.4952, 0.2428, 0.3391], ["Si", 0.7455, 0.9915, 0.341], ["Si", 0.4988, 0.7523, 0.3403], ["Si", 0.7514, 0.4955, 0.3394], ["Si", 0.125, 0.125, 0.298], ["Si", 0.375, 0.375, 0.298], ["Si", 0.125, 0.625, 0.298], ["Si", 0.375, 0.875, 0.298], ["Si", 0.625, 0.125, 0.298], ["Si", 0.875, 0.375, 0.298], ["Si", 0.625, 0.625, 0.298], ["Si", 0.875, 0.875, 0.298], ["Si", 0.0, 0.0, 0.2554], ["Si", 0.25, 0.25, 0.2554], ["Si", 0.0, 0.5, 0.2554], ["Si", 0.25, 0.75, 0.2554], ["Si", 0.5, 0.0, 0.2554], ["Si", 0.75, 0.25, 0.2554], ["Si", 0.5, 0.5, 0.2554], ["Si", 0.75, 0.75, 0.2554], ["Si", 0.125, 0.375, 0.2128], ["Si", 0.375, 0.125, 0.2128], ["Si", 0.125, 0.875, 0.2128], ["Si", 0.375, 0.625, 0.2128], ["Si", 0.625, 0.375, 0.2128], ["Si", 0.875, 0.125, 0.2128], ["Si", 0.625, 0.875, 0.2128], ["Si", 0.875, 0.625, 0.2128], ["Si", 0.0, 0.25, 0.1703], ["Si", 0.25, 0.0, 0.1703], ["Si", 0.0, 0.75, 0.1703], ["Si", 0.25, 0.5, 0.1703], ["Si", 0.5, 0.25, 0.1703], ["Si", 0.75, 0.0, 0.1703], ["Si", 0.5, 0.75, 0.1703], ["Si", 0.75, 0.5, 0.1703], ["Si", 0.125, 0.125, 0.1277], ["Si", 0.375, 0.375, 0.1277], ["Si", 0.125, 0.625, 0.1277], ["Si", 0.375, 0.875, 0.1277], ["Si", 0.625, 0.125, 0.1277], ["Si", 0.875, 0.375, 0.1277], ["Si", 0.625, 0.625, 0.1277], ["Si", 0.875, 0.875, 0.1277], ["Si", 0.9973, 0.0013, 0.0855], ["Si", 0.2507, 0.2516, 0.0842], ["Si", 0.0018, 0.4961, 0.0853], ["Si", 0.2532, 0.7488, 0.0889], ["Si", 0.5056, 0.9956, 0.086], ["Si", 0.7476, 0.2525, 0.0862], ["Si", 0.5012, 0.5006, 0.0835], ["Si", 0.7487, 0.7492, 0.0824], ["Si", 0.1191, 0.3685, 0.0403], ["Si", 0.3893, 0.1297, 0.0459], ["Si", 0.1342, 0.8767, 0.0488], ["Si", 0.3697, 0.6294, 0.0441], ["Si", 0.6326, 0.3785, 0.0411], ["Si", 0.8657, 0.1234, 0.0443], ["Si", 0.6174, 0.871, 0.0384], ["Si", 0.8812, 0.6219, 0.0423], ["Si", 0.9716, 0.2548, 0.9995], ["Si", 0.2698, 0.994, 0.0084], ["Si", 0.0318, 0.7372, 0.0069], ["Si", 0.2244, 0.5238, 0.0035], ["Si", 0.5261, 0.2343, 0.9999], ["Si", 0.7242, 0.0222, 0.9997], ["Si", 0.4568, 0.7742, 0.9969], ["Si", 0.7824, 0.4775, 0.9981], ["O", 0.8386, 0.422, 0.5592], ["P", 0.568, 0.3774, 0.6779], ["O", 0.2942, 0.7349, 0.468], ["O", 0.9994, 0.9631, 0.5378], ["B", 0.7872, 0.8307, 0.6352], ["B", 0.5486, 0.4781, 0.8103], ["B", 0.1068, 0.0286, 0.8006], ["O", 0.285, 0.4091, 0.6735], ["B", 0.6283, 0.8623, 0.69], ["O", 0.404, 0.3992, 0.437], ["O", 0.8088, 0.5711, 0.6124], ["O", 0.9708, 0.8441, 0.9774], ["O", 0.3633, 0.6635, 0.8917], ["O", 0.4798, 0.504, 0.9266], ["O", 0.8921, 0.2556, 0.6921], ["O", 0.8771, 0.7845, 0.6594], ["O", 0.1328, 0.0391, 0.9133], ["O", 0.5865, 0.8789, 0.7877], ["O", 0.0057, 0.1649, 0.961], ["P", 0.2893, 0.5564, 0.6847], ["O", 0.7329, 0.0574, 0.5851], ["O", 0.4847, 0.8295, 0.5349], ["B", 0.2869, 0.0809, 0.7016], ["B", 0.7229, 0.5405, 0.9138], ["O", 0.0704, 0.7602, 0.6224], ["P", 0.1374, 0.2788, 0.8036], ["B", 0.0825, 0.0149, 0.6865], ["O", 0.9901, 0.008, 0.7892], ["O", 0.1762, 0.9105, 0.5773], ["B", 0.4614, 0.8767, 0.7906], ["O", 0.3616, 0.549, 0.5885], ["O", 0.7044, 0.8962, 0.7224], ["B", 0.2836, 0.6438, 0.8578], ["O", 0.1269, 0.6318, 0.9872], ["O", 0.3037, 0.4625, 0.9659], ["O", 0.4806, 0.7059, 0.9526], ["O", 0.3837, 0.8813, 0.7572], ["O", 0.4819, 0.7274, 0.6008], ["O", 0.5943, 0.4021, 0.499], ["B", 0.2433, 0.0297, 0.8935], ["O", 0.8219, 0.4547, 0.6754], ["B", 0.4836, 0.5335, 0.7392], ["O", 0.5702, 0.4111, 0.6337], ["B", 0.4786, 0.9361, 0.5119], ["O", 0.2636, 0.6643, 0.5379], ["O", 0.2048, 0.0941, 0.9798], ["O", 0.0276, 0.3785, 0.4358], ["O", 0.4847, 0.9339, 0.4693], ["O", 0.8108, 0.2522, 0.6053], ["O", 0.4595, 0.0458, 0.5319], ["O", 0.5068, 0.8437, 0.6974], ["B", 0.1253, 0.1315, 0.9458], ["O", 0.8773, 0.3664, 0.9856], ["O", 0.6814, 0.2978, 0.6929], ["B", 0.8182, 0.5404, 0.5716], ["O", 0.7368, 0.8596, 0.8725], ["O", 0.4635, 0.3197, 0.55], ["O", 0.6975, 0.2629, 0.8527], ["B", 0.8305, 0.6312, 0.5001], ["O", 0.4065, 0.8746, 0.829], ["O", 0.528, 0.5594, 0.778], ["O", 0.761, 0.296, 0.4671], ["O", 0.0341, 0.3305, 0.7812], ["O", 0.7888, 0.9432, 0.526], ["O", 0.7887, 0.9415, 0.7867], ["B", 0.4472, 0.0477, 0.5752], ["B", 0.1678, 0.8092, 0.8178], ["O", 0.1776, 0.2552, 0.9297], ["O", 0.839, 0.1237, 0.8241], ["B", 0.8708, 0.0259, 0.7995], ["O", 0.2638, 0.2003, 0.6905], ["O", 0.846, 0.7648, 0.9261], ["O", 0.2775, 0.8474, 0.645], ["B", 0.1048, 0.8978, 0.5419], ["B", 0.3365, 0.3004, 0.6849], ["O", 0.3612, 0.8878, 0.9886], ["O", 0.461, 0.2891, 0.6925], ["O", 0.0819, 0.9795, 0.6445], ["B", 0.4149, 0.4229, 0.9502], ["O", 0.8068, 0.8517, 0.593], ["P", 0.1603, 0.8718, 0.6247], ["B", 0.6414, 0.9402, 0.871], ["B", 0.2101, 0.2652, 0.5114], ["P", 0.2221, 0.261, 0.8849], ["O", 0.3184, 0.9319, 0.8939], ["O", 0.9197, 0.9575, 0.4673], ["O", 0.6503, 0.0571, 0.8568], ["O", 0.8031, 0.6294, 0.5414], ["O", 0.1684, 0.9343, 0.8199], ["O", 0.253, 0.2546, 0.5508], ["B", 0.8685, 0.8575, 0.9531], ["O", 0.1691, 0.138, 0.7955], ["O", 0.6725, 0.8492, 0.6508], ["O", 0.3631, 0.553, 0.7298], ["B", 0.9027, 0.9531, 0.5096], ["B", 0.871, 0.5356, 0.6482], ["O", 0.4154, 0.5132, 0.5175], ["O", 0.0638, 0.7738, 0.7066], ["O", 0.1214, 0.6012, 0.4373], ["B", 0.3738, 0.2448, 0.564], ["B", 0.4785, 0.8327, 0.5787], ["O", 0.2645, 0.3424, 0.8028], ["O", 0.2794, 0.5447, 0.8335], ["B", 0.7005, 0.3863, 0.8566], ["O", 0.6657, 0.4644, 0.8254], ["O", 0.9812, 0.0666, 0.7028], ["B", 0.4202, 0.9056, 0.87], ["O", 0.6254, 0.1285, 0.9837], ["B", 0.4276, 0.9167, 0.7183], ["O", 0.7007, 0.646, 0.8906], ["B", 0.4892, 0.4119, 0.523], ["B", 0.4389, 0.6251, 0.9223], ["B", 0.0484, 0.2763, 0.4645], ["O", 0.1444, 0.8261, 0.5097], ["O", 0.4714, 0.9453, 0.598], ["O", 0.1251, 0.7481, 0.782], ["O", 0.5318, 0.9066, 0.8891], ["O", 0.4014, 0.033, 0.7046], ["B", 0.9822, 0.7184, 0.6512], ["O", 0.5941, 0.5976, 0.4371], ["B", 0.4154, 0.6303, 0.6158], ["B", 0.3303, 0.4236, 0.8335], ["O", 0.4036, 0.1537, 0.5923], ["B", 0.2372, 0.7404, 0.5058], ["O", 0.7881, 0.9536, 0.9593], ["O", 0.4044, 0.6093, 0.6575], ["O", 0.978, 0.5934, 0.6575], ["O", 0.9233, 0.5556, 0.4846], ["B", 0.3488, 0.5751, 0.5471], ["O", 0.3056, 0.3697, 0.8781], ["O", 0.2824, 0.2389, 0.4772], ["O", 0.0897, 0.3019, 0.5039], ["B", 0.6888, 0.3189, 0.5018], ["O", 0.7337, 0.5483, 0.9567], ["O", 0.2919, 0.1389, 0.8752], ["O", 0.5664, 0.486, 0.7104], ["O", 0.187, 0.0076, 0.7099], ["B", 0.7302, 0.1466, 0.844], ["O", 0.7703, 0.7125, 0.4746], ["O", 0.1089, 0.2721, 0.8546], ["B", 0.6896, 0.9056, 0.7645], ["B", 0.8004, 0.3372, 0.6855], ["O", 0.827, 0.0819, 0.6509], ["O", 0.4583, 0.4126, 0.8285], ["B", 0.7868, 0.3106, 0.5683], ["O", 0.4638, 0.3107, 0.9612], ["O", 0.7364, 0.4295, 0.8954], ["B", 0.0956, 0.7638, 0.7432], ["B", 0.7877, 0.1306, 0.614], ["O", 0.6205, 0.1215, 0.4403], ["O", 0.0458, 0.1598, 0.4501], ["B", 0.8973, 0.1354, 0.6817], ["B", 0.7749, 0.9486, 0.5693], ["O", 0.7157, 0.2589, 0.5381], ["B", 0.7562, 0.757, 0.8959], ["O", 0.205, 0.7415, 0.8507]]}, "structure_after_r2scan": {"lattice_angstrom": [[10.88, 0.0, 0.0], [0.0, 10.88, 0.0], [0.0, 0.0, 31.949]], "sites_fractional": [["Si", 0.994, 0.0364, 0.429], ["Si", 0.312, 0.2879, 0.4278], ["Si", 0.9887, 0.5444, 0.4354], ["Si", 0.2237, 0.7212, 0.423], ["Si", 0.5288, 0.016, 0.4275], ["Si", 0.718, 0.2339, 0.4221], ["Si", 0.4979, 0.5057, 0.4135], ["Si", 0.7092, 0.7008, 0.426], ["Si", 0.1404, 0.3548, 0.3849], ["Si", 0.3837, 0.1238, 0.3862], ["Si", 0.1206, 0.8885, 0.3901], ["Si", 0.3652, 0.6313, 0.3776], ["Si", 0.6223, 0.3726, 0.3776], ["Si", 0.8628, 0.126, 0.3816], ["Si", 0.6265, 0.8676, 0.3865], ["Si", 0.8673, 0.6223, 0.382], ["Si", 0.9992, 0.2469, 0.3412], ["Si", 0.2495, 0.0015, 0.3434], ["Si", 0.9994, 0.757, 0.3433], ["Si", 0.2429, 0.4974, 0.3399], ["Si", 0.4971, 0.2452, 0.3386], ["Si", 0.7457, 0.9929, 0.3405], ["Si", 0.5002, 0.7541, 0.3398], ["Si", 0.7514, 0.4965, 0.3385], ["Si", 0.125, 0.125, 0.298], ["Si", 0.375, 0.375, 0.298], ["Si", 0.125, 0.625, 0.298], ["Si", 0.375, 0.875, 0.298], ["Si", 0.625, 0.125, 0.298], ["Si", 0.875, 0.375, 0.298], ["Si", 0.625, 0.625, 0.298], ["Si", 0.875, 0.875, 0.298], ["Si", 0.0, 0.0, 0.2554], ["Si", 0.25, 0.25, 0.2554], ["Si", 0.0, 0.5, 0.2554], ["Si", 0.25, 0.75, 0.2554], ["Si", 0.5, 0.0, 0.2554], ["Si", 0.75, 0.25, 0.2554], ["Si", 0.5, 0.5, 0.2554], ["Si", 0.75, 0.75, 0.2554], ["Si", 0.125, 0.375, 0.2128], ["Si", 0.375, 0.125, 0.2128], ["Si", 0.125, 0.875, 0.2128], ["Si", 0.375, 0.625, 0.2128], ["Si", 0.625, 0.375, 0.2128], ["Si", 0.875, 0.125, 0.2128], ["Si", 0.625, 0.875, 0.2128], ["Si", 0.875, 0.625, 0.2128], ["Si", 0.0, 0.25, 0.1703], ["Si", 0.25, 0.0, 0.1703], ["Si", 0.0, 0.75, 0.1703], ["Si", 0.25, 0.5, 0.1703], ["Si", 0.5, 0.25, 0.1703], ["Si", 0.75, 0.0, 0.1703], ["Si", 0.5, 0.75, 0.1703], ["Si", 0.75, 0.5, 0.1703], ["Si", 0.125, 0.125, 0.1277], ["Si", 0.375, 0.375, 0.1277], ["Si", 0.125, 0.625, 0.1277], ["Si", 0.375, 0.875, 0.1277], ["Si", 0.625, 0.125, 0.1277], ["Si", 0.875, 0.375, 0.1277], ["Si", 0.625, 0.625, 0.1277], ["Si", 0.875, 0.875, 0.1277], ["Si", 0.9971, 0.0012, 0.0852], ["Si", 0.2507, 0.2518, 0.0842], ["Si", 0.0023, 0.496, 0.0854], ["Si", 0.2519, 0.7504, 0.0879], ["Si", 0.5051, 0.9959, 0.0859], ["Si", 0.7484, 0.2515, 0.0859], ["Si", 0.5005, 0.5015, 0.0833], ["Si", 0.7484, 0.7496, 0.0825], ["Si", 0.1198, 0.3694, 0.0398], ["Si", 0.3889, 0.1302, 0.0459], ["Si", 0.1331, 0.8788, 0.047], ["Si", 0.3694, 0.6299, 0.043], ["Si", 0.6323, 0.3787, 0.0411], ["Si", 0.8663, 0.1233, 0.0431], ["Si", 0.6166, 0.8708, 0.038], ["Si", 0.8817, 0.6228, 0.0426], ["Si", 0.9721, 0.2568, 0.999], ["Si", 0.2716, 0.996, 0.0074], ["Si", 0.0306, 0.7369, 0.006], ["Si", 0.2227, 0.5256, 0.0027], ["Si", 0.5257, 0.2347, 0.0003], ["Si", 0.722, 0.023, 0.9995], ["Si", 0.4557, 0.7763, 0.9962], ["Si", 0.7839, 0.4772, 0.9993], ["O", 0.8047, 0.455, 0.5619], ["P", 0.5738, 0.4098, 0.6761], ["O", 0.2987, 0.7387, 0.4669], ["O", 0.0148, 0.9773, 0.5386], ["B", 0.8017, 0.8629, 0.6388], ["B", 0.5737, 0.4792, 0.8114], ["B", 0.1257, 0.0215, 0.7973], ["O", 0.2794, 0.4438, 0.6815], ["B", 0.6318, 0.9035, 0.6882], ["O", 0.4033, 0.4057, 0.4368], ["O", 0.865, 0.6152, 0.6094], ["O", 0.9661, 0.8387, 0.9753], ["O", 0.3781, 0.6602, 0.8881], ["O", 0.4824, 0.5055, 0.9289], ["O", 0.8983, 0.2867, 0.6875], ["O", 0.8834, 0.8222, 0.6667], ["O", 0.1334, 0.0392, 0.9124], ["O", 0.5957, 0.9242, 0.7867], ["O", 0.011, 0.1693, 0.9602], ["P", 0.2988, 0.5884, 0.693], ["O", 0.7373, 0.0771, 0.5847], ["O", 0.487, 0.8477, 0.5366], ["B", 0.2955, 0.1112, 0.7031], ["B", 0.7202, 0.5418, 0.9163], ["O", 0.0722, 0.7823, 0.6287], ["P", 0.1664, 0.269, 0.8004], ["B", 0.0935, 0.0467, 0.6847], ["O", 0.0063, 0.0136, 0.7869], ["O", 0.1871, 0.9138, 0.5789], ["B", 0.4732, 0.8995, 0.7903], ["O", 0.3705, 0.5671, 0.5901], ["O", 0.7009, 0.9553, 0.7195], ["B", 0.3034, 0.6335, 0.854], ["O", 0.1249, 0.6322, 0.9855], ["O", 0.299, 0.4644, 0.964], ["O", 0.4818, 0.713, 0.9509], ["O", 0.3951, 0.9024, 0.7568], ["O", 0.4805, 0.7504, 0.6033], ["O", 0.6002, 0.4115, 0.4967], ["B", 0.244, 0.0238, 0.8937], ["O", 0.8206, 0.479, 0.6649], ["B", 0.506, 0.5531, 0.7413], ["O", 0.5685, 0.4441, 0.6319], ["B", 0.4768, 0.9517, 0.5125], ["O", 0.2731, 0.6764, 0.5379], ["O", 0.2128, 0.0975, 0.9774], ["O", 0.0295, 0.3895, 0.4304], ["O", 0.4871, 0.9452, 0.47], ["O", 0.7973, 0.2771, 0.6061], ["O", 0.4491, 0.0617, 0.5309], ["O", 0.5117, 0.8765, 0.695], ["B", 0.129, 0.1336, 0.9448], ["O", 0.8783, 0.3681, 0.9841], ["O", 0.6863, 0.3262, 0.6886], ["B", 0.8329, 0.5732, 0.5716], ["O", 0.714, 0.855, 0.8708], ["O", 0.4694, 0.33, 0.548], ["O", 0.7443, 0.2716, 0.8496], ["B", 0.8394, 0.6444, 0.4972], ["O", 0.4231, 0.8737, 0.8283], ["O", 0.5544, 0.5638, 0.7798], ["O", 0.767, 0.3041, 0.4644], ["O", 0.0684, 0.3176, 0.7745], ["O", 0.8033, 0.9592, 0.528], ["O", 0.7943, 0.9955, 0.7825], ["B", 0.4367, 0.0673, 0.5742], ["B", 0.1934, 0.7956, 0.8103], ["O", 0.1819, 0.2573, 0.9266], ["O", 0.8807, 0.1121, 0.8369], ["B", 0.8933, 0.0414, 0.8022], ["O", 0.271, 0.231, 0.6922], ["O", 0.8385, 0.7692, 0.923], ["O", 0.2829, 0.8671, 0.6486], ["B", 0.118, 0.9089, 0.543], ["B", 0.3391, 0.3346, 0.6884], ["O", 0.3606, 0.8897, 0.9865], ["O", 0.4651, 0.3266, 0.6922], ["O", 0.0937, 0.0066, 0.6432], ["B", 0.4133, 0.4243, 0.9513], ["O", 0.8285, 0.8794, 0.5967], ["P", 0.1663, 0.8886, 0.6274], ["B", 0.6433, 0.9575, 0.875], ["B", 0.2109, 0.2859, 0.5083], ["P", 0.2368, 0.2566, 0.8835], ["O", 0.3105, 0.9206, 0.89], ["O", 0.9317, 0.9673, 0.4687], ["O", 0.6803, 0.0741, 0.867], ["O", 0.829, 0.6563, 0.539], ["O", 0.1813, 0.9186, 0.8124], ["O", 0.2526, 0.2908, 0.5479], ["B", 0.863, 0.8567, 0.9518], ["O", 0.1966, 0.1265, 0.7945], ["O", 0.6814, 0.8805, 0.6501], ["O", 0.3847, 0.5791, 0.7343], ["B", 0.9165, 0.9666, 0.5113], ["B", 0.8907, 0.5703, 0.6489], ["O", 0.4291, 0.5294, 0.5192], ["O", 0.0665, 0.8009, 0.7047], ["O", 0.1203, 0.6136, 0.4349], ["B", 0.3707, 0.2671, 0.5619], ["B", 0.4769, 0.8541, 0.5804], ["O", 0.2949, 0.3296, 0.8003], ["O", 0.302, 0.5314, 0.831], ["B", 0.7234, 0.3903, 0.8583], ["O", 0.6896, 0.4693, 0.8269], ["O", 0.994, 0.1021, 0.7005], ["B", 0.4217, 0.9125, 0.8693], ["O", 0.6238, 0.1293, 0.983], ["B", 0.4357, 0.9458, 0.7187], ["O", 0.6902, 0.6439, 0.8923], ["B", 0.4986, 0.4247, 0.5223], ["B", 0.4453, 0.6261, 0.9219], ["B", 0.0511, 0.2891, 0.4604], ["O", 0.1594, 0.8421, 0.5096], ["O", 0.465, 0.9684, 0.5983], ["O", 0.1724, 0.7372, 0.7708], ["O", 0.5249, 0.9452, 0.8899], ["O", 0.4102, 0.065, 0.7075], ["B", 0.9947, 0.755, 0.6654], ["O", 0.5964, 0.6031, 0.4352], ["B", 0.4155, 0.652, 0.618], ["B", 0.3563, 0.4124, 0.832], ["O", 0.3892, 0.1732, 0.5901], ["B", 0.2468, 0.7513, 0.5055], ["O", 0.784, 0.9538, 0.9587], ["O", 0.3995, 0.6344, 0.6599], ["O", 0.9773, 0.6268, 0.6717], ["O", 0.922, 0.5595, 0.4804], ["B", 0.3596, 0.59, 0.5484], ["O", 0.3285, 0.3583, 0.8761], ["O", 0.2829, 0.2437, 0.476], ["O", 0.0922, 0.3229, 0.4988], ["B", 0.6969, 0.3306, 0.4995], ["O", 0.732, 0.5528, 0.9589], ["O", 0.3012, 0.1303, 0.8762], ["O", 0.5818, 0.5181, 0.7084], ["O", 0.1968, 0.0349, 0.7086], ["B", 0.7687, 0.1509, 0.852], ["O", 0.773, 0.7218, 0.4719], ["O", 0.1306, 0.27, 0.8502], ["B", 0.6939, 0.9575, 0.7621], ["B", 0.8053, 0.3652, 0.6793], ["O", 0.8357, 0.1064, 0.6497], ["O", 0.4846, 0.4061, 0.8268], ["B", 0.7741, 0.3363, 0.5694], ["O", 0.4592, 0.3108, 0.9622], ["O", 0.7413, 0.4303, 0.8986], ["B", 0.1258, 0.761, 0.7351], ["B", 0.7873, 0.1531, 0.6139], ["O", 0.624, 0.1276, 0.4398], ["O", 0.0476, 0.1714, 0.4477], ["B", 0.906, 0.1653, 0.6794], ["B", 0.7887, 0.969, 0.5713], ["O", 0.7287, 0.2741, 0.5357], ["B", 0.743, 0.7572, 0.8954], ["O", 0.2224, 0.727, 0.8433]]}, "definitions": "The barrier for holes is the channel's valence edge less the insulator's, and that for electrons is the insulator's conduction edge less the channel's. By our own rule, the glass's valence edge passes over one filled level for every 20 anions, which in oxides usually puts it 0.2 to 0.7 eV under the highest, and with nitrogen can put it further. Its conduction edge passes over up to as many empty levels that are spread over fewer than ten atoms.", "run_times": ["r²SCAN and HSE06 on the channel's crystal in our DFT code (8 atoms): 26 s on 16 vCPUs (Intel Xeon).", "melt, quench and vibrations of the glass with PET-MAD, 6 runs (130 atoms): 2,866 to 3,003 s each on 4 vCPUs (AMD EPYC).", "r²SCAN relaxation of the glass in our DFT code, with no result: 2,467 s on 16 vCPUs (Intel Xeon).", "r²SCAN relaxation of the glass in our DFT code, 5 runs (130 atoms): 525 to 730 s each on 16 vCPUs (AMD EPYC, Intel Xeon).", "levels of the glass in our DFT code, once with HSE06 and twice with dielectric-dependent PBE0, 5 runs (130 atoms): 299 to 601 s each on 16 vCPUs (AMD EPYC, Intel Xeon).", "melt and quench of the insulator on the channel with PET-MAD, 10 runs (244 atoms): 558 to 1,752 s each on 16 vCPUs (AMD EPYC, Intel Xeon).", "r²SCAN relaxation of the stack in our DFT code, 10 runs (244 atoms): 106 to 374 s each on 16 vCPUs (AMD EPYC, Intel Xeon)."]}